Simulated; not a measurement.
{"molecule": "TiCl3(OH)", "what": "The cross section and rate for the ionisation of trichloro(hydroxo)titanium by electrons, with its polarisability, in the gas", "formula": "HCl3OTi", "ligands": {"OH": "hydroxo"}, "about": "Each species is calculated as one molecule in vacuum, in its lowest form found. Molecules are chosen to fill series, and some have never been made.", "series": ["The ions of MCl3(OH), in the gas", "The ions of TiCl3X, in the gas", "The ions of TiClₙ(OH), in the gas", "The ions of TiCl₄₋ₙ(OH)ₙ, in the gas"], "method": {"structure": "The lowest form found of the neutral, a singlet, from starts that the learned potential OrbMol-v2 proposed. It was relaxed in ωB97X-D3(BJ), in PySCF.", "cross_section": "The binary-encounter-Bethe (BEB) model of Kim and Rudd (Phys. Rev. A 50, 3954), a formula with no fitted constant, on the binding and kinetic energies of Hartree–Fock orbitals from PySCF 2.15.1. Those are in def2-TZVP. The level with the largest share (95%) of the orbital that ωB97X-D3(BJ)'s ion lacks is moved to ωB97M-V's vertical ionisation energy, as is any that lies above that, and the others keep Hartree–Fock's energies, which are often too deep. The rates depend strongly on those levels, so they're rougher than the peak. It's the total over all the ions that a collision gives, but leaves out excitation followed by autoionisation. Orbitals of like energies are listed together. Atoms beyond Ne have that basis uncontracted, and SBKJC core potentials, after Huo and Kim (Chem. Phys. Lett. 319, 576). Ionisation from those cores is left out.", "on_G₀W₀'s_levels": "The same sum, on ωB97X-D3(BJ)'s orbitals in that basis, with their binding energies from PySCF's G₀W₀ (density-fitted, by analytic continuation), and with no level moved. Each estimates a band of the photoelectron spectrum, without spin–orbit coupling, though beyond about 20 eV a real band often breaks up into satellites. Levels that DFT puts deeper than 40 eV only keep DFT's energies, and are marked so. A level's make-up is Löwdin's, in the free atoms' orbitals.", "dipole_and_polarisability": "ωB97M-V without its VV10 term, in PySCF, with all electrons in x2c-TZVPPall and diffuse functions. The polarisability is the electronic part alone, from the dipole in small static fields."}, "checks_against_measurements": ["On 1 measured peak cross section of a transition metal's compound, BEB on Hartree–Fock's levels is off by 0.30 Å² (2.0%), but that is too few to judge. BEB on G₀W₀'s levels is off by 9.7%.", "The rates, and the cross sections away from the peak, aren't checked.", "On 23 measured first photoelectron bands of transition metals' compounds (mostly closed shells), G₀W₀ is off by a mean of 0.25 eV (2.6%) and at most 0.7 eV, which passes the limit of 5% that was set beforehand. Their deeper levels aren't checked.", "On 16 measured polarisabilities (of hydrides, halides, three metallocenes and OsO4), ωB97M-V is off by a mean of 0.31 Å³ (3.6%), which passes the limit of 6% that was set beforehand, as do its trends. It had no case like this one, so this counts as unchecked."], "vertical_ionisation_energy_eV": {"ωB97M-V": 11.54, "PBE0-D3(BJ)": 11.17, "r²SCAN-D4": 10.96, "B2GP-PLYP-D3(BJ)": 11.43, "CCSD(T)": 11.54}, "Hartree–Fock_orbitals_[binding_eV,kinetic_eV,electrons]": [[12.5, 24.2, 2, "moved to the ionisation energy"], [12.8, 26.4, 4], [13.8, 23.3, 6], [14.5, 32.7, 4], [14.9, 25.6, 2], [15.8, 56.9, 4], [20.3, 58.1, 2], [29.7, 16.2, 6], [36.8, 76.3, 2], [54.9, 66.4, 6], [85.4, 37.7, 2], [560.8, 794.4, 2]], "BEB_cross_section_Å²": {"12 eV": 0.0487, "15 eV": 1.03, "20 eV": 4.29, "30 eV": 8.7, "50 eV": 12.4, "70 eV": 13.3, "100 eV": 13.0, "200 eV": 10.5, "500 eV": 6.2, "1000 eV": 3.78}, "its_peak": {"eV": 77, "Å²": 13.3}, "BEB_rate_coefficient_for_Maxwellian_electrons_m³_per_s": {"kT = 2 eV": {"value": 1.5e-16, "with_the_methods'_highest_and_lowest_ionisation_energies": [1.5e-16, 1.7e-16]}, "kT = 3 eV": {"value": 1.7e-15, "with_the_methods'_highest_and_lowest_ionisation_energies": [1.7e-15, 1.8e-15]}, "kT = 5 eV": {"value": 1.4e-14, "with_the_methods'_highest_and_lowest_ionisation_energies": [1.4e-14, 1.5e-14]}, "kT = 10 eV": {"value": 8.4e-14, "with_the_methods'_highest_and_lowest_ionisation_energies": [8.4e-14, 8.6e-14]}}, "on_G₀W₀'s_levels": {"G₀W₀_levels_[binding_eV,kinetic_eV,electrons,make-up]": [[11.7, 24.6, 2, "100% Cl 3p"], [11.9, 28.9, 4, "88% Cl 3p"], [12.7, 23.5, 2, "92% Cl 3p"], [12.8, 26.0, 4, "86% Cl 3p"], [13.2, 36.0, 4, "76% Cl 3p"], [13.7, 26.4, 2, "86% Cl 3p"], [13.8, 57.0, 4, "66% O 2p, 20% Ti 3d"], [18.2, 61.1, 2, "70% O 2p"], [24.7, 16.4, 6, "91% Cl 3s"], [31.5, 76.9, 2, "74% O 2s"], [47.0, 65.2, 6, "97% Ti 3p", "DFT's"], [72.2, 37.1, 2, "97% Ti 3s", "DFT's"], [524.4, 793.8, 2, "100% O 1s", "DFT's"]], "BEB_cross_section_Å²": {"12 eV": 0.0529, "15 eV": 1.91, "20 eV": 5.66, "30 eV": 10.6, "50 eV": 14.5, "70 eV": 15.4, "100 eV": 15.0, "200 eV": 11.9, "500 eV": 6.99, "1000 eV": 4.24}, "its_peak": {"eV": 74, "Å²": 15.4}, "BEB_rate_coefficient_for_Maxwellian_electrons_m³_per_s": {"kT = 2 eV": 2.3e-16, "kT = 3 eV": 2.5e-15, "kT = 5 eV": 1.9e-14, "kT = 10 eV": 1e-13}, "agreement": "Its first level, at 11.66 eV, is 1% above ωB97M-V's vertical ionisation energy without its spin–orbit shift. Its peak is 16% above that on Hartree–Fock's levels, and its rate at kT = 3 eV is 45% above theirs."}, "in_ωB97M-V": {"dipole_moment_D": 2.5, "mean_polarisability_Å³": 12.4}, "atoms_in_ωB97X-D3(BJ)_Å": "Ti 0.000 0.000 0.000; Cl 0.354 -1.467 -1.566; Cl -0.036 2.008 -0.837; Cl -1.900 -0.455 0.957; O 1.278 -0.119 1.185; H 1.724 -0.727 1.778", "run_times": ["ωB97X-D3(BJ) relaxations of a neutral species, with its vibrations, and its single points in four functionals and with spin–orbit coupling, and its ions at that structure, its Hartree–Fock orbitals and its dipole in small fields, in PySCF (6 atoms): 1,483 s on 4 vCPUs (Intel Xeon).", "ωB97X-D3(BJ) single points of a neutral and its cation, with the neutral's Hartree–Fock orbitals and G0W0 levels, in PySCF (6 atoms): 63 s on 4 vCPUs (Intel Xeon)."]}